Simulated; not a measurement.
{"material": "amorphous Al₀.₆Nb₀.₄O₁.₉ on GaN", "family": "amorphous insulators on GaN and silicon carbide", "design": {"channel": "GaN", "host": "Al", "guest": "Nb", "share": 0.4, "nitrogen": 0}, "what": "one periodic stack of amorphous Al₀.₆Nb₀.₄O₁.₉ and GaN(0001), with two interfaces", "formula": "Al24Ga120Nb16H18N120O85", "method": "Quenched from the melt with the learned potential PET-MAD, and partly relaxed in r²SCAN with the channel's inner planes held. The barriers use this stack's line-up, HSE06 edges for the channel, and dielectric-dependent PBE0 edges for the vibrating glass. The channel is two mirrored halves, whose backs are capped with hydrogen and face each other across a gap.", "check_against_measurements": {"summary": "Barriers for holes were compared with 18 photoemission values from three groups, mostly of simple oxides on GaN. A change of insulator within one group's values was 0.63 eV off, against 1.03 eV for predicting no change, but among the metal oxides alone it was hardly better than predicting no change. Barriers for electrons failed the same check (1.6 eV off, no better than no change), and oxynitrides, the interface's own dipole and the other properties are unchecked.", "properties": {"barrier for holes": {"bar": "missed, with an error in a change of 0.63 eV, where 0.5 was allowed and predicting no change gives 1.03", "least_change_taken_as_resolved": "0.65 eV"}}, "failed": {"barrier for electrons": "an error in a change of 1.63 eV, against a bar of 0.50 and 1.60 for predicting no change"}}, "known_limit": "Against 12 measured cases on GaN and SiC, ten of this method's conduction edges were within about 0.8 eV, as often high as low. MgO's was about 3 eV too low, and that of an oxide of Al and Ti 1.5 eV too high. So a change in the barrier for electrons between insulators was no better than predicting none.", "caveats": ["By our own rule, a cell is partly crystallised if its cations' strongest Bragg peak is over half a perfect crystal's. Glassy ones have 0.15 to 0.4 of it, and some lie between.", "The hybrid's gaps of these glasses can miss those of real films by about 2 eV either way. Silica's is 9.9 eV against a measured 8.9 (Afanas'ev and Stesmans, 2000), and MgO's barriers on GaN are 2.3 eV for holes and 0.1 for electrons, against a measured 1.2 and 2.8 (Supardan and colleagues, 2019)."], "against_photoemission": "This very pair wasn't compared. In the check's Al₂O₃ on GaN, the insulator's conduction edge over the channel's valence edge is 0.13 eV above the median of 3 series of measurements (whose values span 0.8 eV), and the barrier for holes is within 0.1 eV of the median of 2 series of measurements (whose values span 0.8 eV). In the check's Al₀.₆₄Ti₀.₃₆O₁.₆₈ on GaN, the insulator's conduction edge over the channel's valence edge is 1.55 eV above one group's measured value, and the barrier for holes is 0.66 eV above one group's measured value. This design may miss by another amount.", "quench_ps": 13.8, "partly_crystallised": false, "strongest_bragg_peak_of_the_cations": 0.224, "barriers_ev": {"electrons": 1.506, "holes": 1.625}, "r2scan_gap_at_one_k_point_ev": 2.222, "largest_force_left_ev_angstrom": 0.108, "structure_from_learned_potential": {"lattice_angstrom": [[9.567, 5.524, 0.0], [-9.567, 5.524, 0.0], [0.0, 0.0, 46.038]], "sites_fractional": [["Ga", 0.0031, 0.5058, 0.6069], ["Ga", 0.1584, 0.8404, 0.6106], ["Ga", 0.997, 0.0107, 0.6079], ["Ga", 0.1762, 0.3385, 0.611], ["Ga", 0.3349, 0.677, 0.6093], ["Ga", 0.3381, 0.1722, 0.6117], ["Ga", 0.5035, 0.5027, 0.6099], ["Ga", 0.6606, 0.833, 0.607], ["Ga", 0.5028, 0.0054, 0.6061], ["Ga", 0.666, 0.3363, 0.6055], ["Ga", 0.8303, 0.6733, 0.6141], ["Ga", 0.8343, 0.1721, 0.6074], ["N", 0.1655, 0.6752, 0.5956], ["N", 0.3293, 0.0015, 0.5964], ["N", 0.1716, 0.171, 0.5958], ["N", 0.3379, 0.5097, 0.5965], ["N", 0.4973, 0.837, 0.5933], ["N", 0.4988, 0.3348, 0.5943], ["N", 0.6687, 0.6689, 0.5958], ["N", 0.8264, 0.002, 0.5943], ["N", 0.6699, 0.1716, 0.5928], ["N", 0.8361, 0.5101, 0.5963], ["N", 0.9928, 0.839, 0.5968], ["N", 0.0081, 0.3394, 0.5958], ["Ga", 0.1675, 0.6687, 0.5531], ["Ga", 0.3319, 0.0003, 0.5535], ["Ga", 0.1683, 0.1677, 0.5534], ["Ga", 0.3341, 0.5014, 0.5537], ["Ga", 0.4995, 0.8332, 0.5519], ["Ga", 0.4986, 0.333, 0.5526], ["Ga", 0.6674, 0.6661, 0.5535], ["Ga", 0.8323, 1.0, 0.5524], ["Ga", 0.6672, 0.1669, 0.5515], ["Ga", 0.8339, 0.5027, 0.5532], ["Ga", 0.9982, 0.8332, 0.5538], ["Ga", 0.002, 0.3341, 0.553], ["N", 0.0, 0.5, 0.5391], ["N", 0.1667, 0.8333, 0.5391], ["N", 0.0, 0.0, 0.5391], ["N", 0.1667, 0.3333, 0.5391], ["N", 0.3333, 0.6667, 0.5391], ["N", 0.3333, 0.1667, 0.5391], ["N", 0.5, 0.5, 0.5391], ["N", 0.6667, 0.8333, 0.5391], ["N", 0.5, 0.0, 0.5391], ["N", 0.6667, 0.3333, 0.5391], ["N", 0.8333, 0.6667, 0.5391], ["N", 0.8333, 0.1667, 0.5391], ["Ga", 0.0, 0.5, 0.4966], ["Ga", 0.1667, 0.8333, 0.4966], ["Ga", 0.0, 0.0, 0.4966], ["Ga", 0.1667, 0.3333, 0.4966], ["Ga", 0.3333, 0.6667, 0.4966], ["Ga", 0.3333, 0.1667, 0.4966], ["Ga", 0.5, 0.5, 0.4966], ["Ga", 0.6667, 0.8333, 0.4966], ["Ga", 0.5, 0.0, 0.4966], ["Ga", 0.6667, 0.3333, 0.4966], ["Ga", 0.8333, 0.6667, 0.4966], ["Ga", 0.8333, 0.1667, 0.4966], ["N", 0.1667, 0.6667, 0.4827], ["N", 0.3333, 1.0, 0.4827], ["N", 0.1667, 0.1667, 0.4827], ["N", 0.3333, 0.5, 0.4827], ["N", 0.5, 0.8333, 0.4827], ["N", 0.5, 0.3333, 0.4827], ["N", 0.6667, 0.6667, 0.4827], ["N", 0.8333, 1.0, 0.4827], ["N", 0.6667, 0.1667, 0.4827], ["N", 0.8333, 0.5, 0.4827], ["N", 0.0, 0.8333, 0.4827], ["N", 1.0, 0.3333, 0.4827], ["Ga", 0.1667, 0.6667, 0.4402], ["Ga", 0.3333, 1.0, 0.4402], ["Ga", 0.1667, 0.1667, 0.4402], ["Ga", 0.3333, 0.5, 0.4402], ["Ga", 0.5, 0.8333, 0.4402], ["Ga", 0.5, 0.3333, 0.4402], ["Ga", 0.6667, 0.6667, 0.4402], ["Ga", 0.8333, 1.0, 0.4402], ["Ga", 0.6667, 0.1667, 0.4402], ["Ga", 0.8333, 0.5, 0.4402], ["Ga", 0.0, 0.8333, 0.4402], ["Ga", 1.0, 0.3333, 0.4402], ["N", 0.0, 0.5, 0.4263], ["N", 0.1667, 0.8333, 0.4263], ["N", 0.0, 0.0, 0.4263], ["N", 0.1667, 0.3333, 0.4263], ["N", 0.3333, 0.6667, 0.4263], ["N", 0.3333, 0.1667, 0.4263], ["N", 0.5, 0.5, 0.4263], ["N", 0.6667, 0.8333, 0.4263], ["N", 0.5, 0.0, 0.4263], ["N", 0.6667, 0.3333, 0.4263], ["N", 0.8333, 0.6667, 0.4263], ["N", 0.8333, 0.1667, 0.4263], ["Ga", 0.0, 0.5, 0.3838], ["Ga", 0.1667, 0.8333, 0.3838], ["Ga", 0.0, 0.0, 0.3838], ["Ga", 0.1667, 0.3333, 0.3838], ["Ga", 0.3333, 0.6667, 0.3838], ["Ga", 0.3333, 0.1667, 0.3838], ["Ga", 0.5, 0.5, 0.3838], ["Ga", 0.6667, 0.8333, 0.3838], ["Ga", 0.5, 0.0, 0.3838], ["Ga", 0.6667, 0.3333, 0.3838], ["Ga", 0.8333, 0.6667, 0.3838], ["Ga", 0.8333, 0.1667, 0.3838], ["N", 0.1667, 0.6667, 0.3699], ["N", 0.3333, 1.0, 0.3699], ["N", 0.1667, 0.1667, 0.3699], ["N", 0.3333, 0.5, 0.3699], ["N", 0.5, 0.8333, 0.3699], ["N", 0.5, 0.3333, 0.3699], ["N", 0.6667, 0.6667, 0.3699], ["N", 0.8333, 1.0, 0.3699], ["N", 0.6667, 0.1667, 0.3699], ["N", 0.8333, 0.5, 0.3699], ["N", 0.0, 0.8333, 0.3699], ["N", 1.0, 0.3333, 0.3699], ["H", 0.3333, 1.0, 0.3477], ["H", 0.1667, 0.1667, 0.3477], ["H", 0.3333, 0.5, 0.3477], ["H", 0.5, 0.8333, 0.3477], ["H", 0.6667, 0.6667, 0.3477], ["H", 0.6667, 0.1667, 0.3477], ["H", 0.8333, 0.5, 0.3477], ["H", 0.0, 0.8333, 0.3477], ["H", 1.0, 0.3333, 0.3477], ["Ga", 0.9991, 0.4987, 0.998], ["Ga", 0.1632, 0.8301, 0.9996], ["Ga", 0.9973, 0.9984, 0.0021], ["Ga", 0.1657, 0.3276, 0.0001], ["Ga", 0.3309, 0.6649, 0.0013], ["Ga", 0.3327, 0.1633, 0.0007], ["Ga", 0.4974, 0.4984, 0.0022], ["Ga", 0.6682, 0.8319, 0.0017], ["Ga", 0.4981, 0.9934, 0.9972], ["Ga", 0.6664, 0.3338, 0.9989], ["Ga", 0.8344, 0.6643, 0.0007], ["Ga", 0.8295, 0.1629, 0.0002], ["N", 0.1632, 0.6622, 0.0139], ["N", 0.3344, 0.996, 0.0131], ["N", 0.1668, 0.1641, 0.0151], ["N", 0.3298, 0.4975, 0.0149], ["N", 0.4997, 0.8306, 0.0141], ["N", 0.4992, 0.3315, 0.0136], ["N", 0.6672, 0.6642, 0.0147], ["N", 0.8318, 0.9993, 0.0152], ["N", 0.6612, 0.1639, 0.0126], ["N", 0.8341, 0.4978, 0.014], ["N", 0.9972, 0.8314, 0.0144], ["N", 0.9981, 0.3308, 0.0123], ["Ga", 0.1656, 0.6656, 0.0561], ["Ga", 0.3339, 0.9989, 0.0557], ["Ga", 0.1671, 0.1667, 0.0568], ["Ga", 0.3326, 0.4996, 0.0567], ["Ga", 0.5, 0.8334, 0.0563], ["Ga", 0.5003, 0.3329, 0.0563], ["Ga", 0.6673, 0.6666, 0.0568], ["Ga", 0.8334, 0.0002, 0.057], ["Ga", 0.6651, 0.1659, 0.0555], ["Ga", 0.8338, 0.4995, 0.0561], ["Ga", 0.9998, 0.8328, 0.0565], ["Ga", 0.9999, 0.3334, 0.0556], ["N", 0.0, 0.5, 0.0703], ["N", 0.1667, 0.8333, 0.0703], ["N", 0.0, 0.0, 0.0703], ["N", 0.1667, 0.3333, 0.0703], ["N", 0.3333, 0.6667, 0.0703], ["N", 0.3333, 0.1667, 0.0703], ["N", 0.5, 0.5, 0.0703], ["N", 0.6667, 0.8333, 0.0703], ["N", 0.5, 0.0, 0.0703], ["N", 0.6667, 0.3333, 0.0703], ["N", 0.8333, 0.6667, 0.0703], ["N", 0.8333, 0.1667, 0.0703], ["Ga", 0.0, 0.5, 0.1128], ["Ga", 0.1667, 0.8333, 0.1128], ["Ga", 0.0, 0.0, 0.1128], ["Ga", 0.1667, 0.3333, 0.1128], ["Ga", 0.3333, 0.6667, 0.1128], ["Ga", 0.3333, 0.1667, 0.1128], ["Ga", 0.5, 0.5, 0.1128], ["Ga", 0.6667, 0.8333, 0.1128], ["Ga", 0.5, 0.0, 0.1128], ["Ga", 0.6667, 0.3333, 0.1128], ["Ga", 0.8333, 0.6667, 0.1128], ["Ga", 0.8333, 0.1667, 0.1128], ["N", 0.1667, 0.6667, 0.1267], ["N", 0.3333, 1.0, 0.1267], ["N", 0.1667, 0.1667, 0.1267], ["N", 0.3333, 0.5, 0.1267], ["N", 0.5, 0.8333, 0.1267], ["N", 0.5, 0.3333, 0.1267], ["N", 0.6667, 0.6667, 0.1267], ["N", 0.8333, 1.0, 0.1267], ["N", 0.6667, 0.1667, 0.1267], ["N", 0.8333, 0.5, 0.1267], ["N", 0.0, 0.8333, 0.1267], ["N", 1.0, 0.3333, 0.1267], ["Ga", 0.1667, 0.6667, 0.1692], ["Ga", 0.3333, 1.0, 0.1692], ["Ga", 0.1667, 0.1667, 0.1692], ["Ga", 0.3333, 0.5, 0.1692], ["Ga", 0.5, 0.8333, 0.1692], ["Ga", 0.5, 0.3333, 0.1692], ["Ga", 0.6667, 0.6667, 0.1692], ["Ga", 0.8333, 1.0, 0.1692], ["Ga", 0.6667, 0.1667, 0.1692], ["Ga", 0.8333, 0.5, 0.1692], ["Ga", 0.0, 0.8333, 0.1692], ["Ga", 1.0, 0.3333, 0.1692], ["N", 0.0, 0.5, 0.1831], ["N", 0.1667, 0.8333, 0.1831], ["N", 0.0, 0.0, 0.1831], ["N", 0.1667, 0.3333, 0.1831], ["N", 0.3333, 0.6667, 0.1831], ["N", 0.3333, 0.1667, 0.1831], ["N", 0.5, 0.5, 0.1831], ["N", 0.6667, 0.8333, 0.1831], ["N", 0.5, 0.0, 0.1831], ["N", 0.6667, 0.3333, 0.1831], ["N", 0.8333, 0.6667, 0.1831], ["N", 0.8333, 0.1667, 0.1831], ["Ga", 0.0, 0.5, 0.2257], ["Ga", 0.1667, 0.8333, 0.2257], ["Ga", 0.0, 0.0, 0.2257], ["Ga", 0.1667, 0.3333, 0.2257], ["Ga", 0.3333, 0.6667, 0.2257], ["Ga", 0.3333, 0.1667, 0.2257], ["Ga", 0.5, 0.5, 0.2257], ["Ga", 0.6667, 0.8333, 0.2257], ["Ga", 0.5, 0.0, 0.2257], ["Ga", 0.6667, 0.3333, 0.2257], ["Ga", 0.8333, 0.6667, 0.2257], ["Ga", 0.8333, 0.1667, 0.2257], ["N", 0.1667, 0.6667, 0.2396], ["N", 0.3333, 1.0, 0.2396], ["N", 0.1667, 0.1667, 0.2396], ["N", 0.3333, 0.5, 0.2396], ["N", 0.5, 0.8333, 0.2396], ["N", 0.5, 0.3333, 0.2396], ["N", 0.6667, 0.6667, 0.2396], ["N", 0.8333, 1.0, 0.2396], ["N", 0.6667, 0.1667, 0.2396], ["N", 0.8333, 0.5, 0.2396], ["N", 0.0, 0.8333, 0.2396], ["N", 1.0, 0.3333, 0.2396], ["H", 0.3333, 1.0, 0.2617], ["H", 0.1667, 0.1667, 0.2617], ["H", 0.3333, 0.5, 0.2617], ["H", 0.5, 0.8333, 0.2617], ["H", 0.6667, 0.6667, 0.2617], ["H", 0.6667, 0.1667, 0.2617], ["H", 0.8333, 0.5, 0.2617], ["H", 0.0, 0.8333, 0.2617], ["H", 1.0, 0.3333, 0.2617], ["O", 0.9915, 0.1125, 0.8598], ["O", 0.5786, 0.1975, 0.6965], ["O", 0.3993, 0.588, 0.8093], ["O", 0.3356, 0.8592, 0.7948], ["O", 0.1217, 0.7402, 0.7512], ["Al", 0.2541, 0.7162, 0.7688], ["O", 0.3537, 0.0398, 0.8389], ["O", 0.7335, 0.9479, 0.8497], ["O", 0.9994, 0.028, 0.8041], ["Nb", 0.8294, 0.1203, 0.8802], ["Nb", 0.1776, 0.3658, 0.8864], ["Nb", 0.7013, 0.2844, 0.7265], ["O", 0.5267, 0.6535, 0.8608], ["O", 0.4466, 0.8363, 0.8415], ["Al", 0.6644, 0.6639, 0.948], ["O", 0.9795, 0.292, 0.8946], ["Nb", 0.5511, 0.7622, 0.8296], ["Al", 0.9394, 0.6329, 0.7412], ["Al", 0.0289, 0.0229, 0.7245], ["O", 0.1511, 0.7049, 0.6995], ["O", 0.9078, 0.929, 0.6913], ["Nb", 0.6879, 0.9826, 0.9352], ["O", 0.9775, 0.676, 0.907], ["O", 0.2001, 0.336, 0.9608], ["O", 0.374, 0.1791, 0.6513], ["O", 0.119, 0.9379, 0.7085], ["O", 0.8567, 0.271, 0.6996], ["Al", 0.3065, 0.8703, 0.8336], ["O", 0.4147, 0.2391, 0.7939], ["Nb", 0.7671, 0.7819, 0.7698], ["O", 0.5539, 0.5372, 0.7006], ["O", 0.6909, 0.3183, 0.6442], ["O", 0.6033, 0.798, 0.6452], ["O", 0.3382, 0.6301, 0.7527], ["O", 0.6034, 0.1425, 0.8035], ["Al", 0.1609, 0.6876, 0.6628], ["O", 0.6543, 0.1219, 0.7475], ["O", 0.3618, 0.4161, 0.7514], ["O", 0.1479, 0.1582, 0.7522], ["O", 0.5009, 0.9469, 0.9577], ["O", 0.3381, 0.0649, 0.7442], ["O", 0.326, 0.255, 0.7074], ["Al", 0.2702, 0.444, 0.83], ["O", 0.9032, 0.2131, 0.7873], ["Nb", 0.8959, 0.0913, 0.6776], ["Al", 0.3305, 0.4983, 0.949], ["Al", 0.7906, 0.2393, 0.8123], ["O", 0.0446, 0.1808, 0.7058], ["O", 0.6088, 0.6867, 0.7491], ["O", 0.6754, 0.0934, 0.9037], ["O", 0.9755, 0.0587, 0.6448], ["O", 0.1409, 0.9674, 0.915], ["Nb", 0.8303, 0.4956, 0.9364], ["O", 0.5292, 0.4765, 0.6483], ["O", 0.1437, 0.4693, 0.8489], ["O", 0.8057, 0.6443, 0.9599], ["Nb", 0.5219, 0.8582, 0.6724], ["Nb", 0.1624, 0.1066, 0.9392], ["O", 0.6019, 0.8868, 0.7871], ["O", 0.1393, 0.7274, 0.8427], ["O", 0.8274, 0.6867, 0.6556], ["O", 0.8998, 0.4198, 0.8054], ["Al", 0.0463, 0.5404, 0.8297], ["O", 0.9093, 0.5283, 0.8544], ["O", 0.7917, 0.1206, 0.9614], ["O", 0.9706, 0.4903, 0.9573], ["Al", 0.3809, 0.7964, 0.9361], ["Nb", 0.3858, 0.2448, 0.7552], ["Al", 0.9954, 0.6985, 0.8685], ["Nb", 0.5229, 0.9846, 0.7754], ["O", 0.3231, 0.6483, 0.9606], ["O", 0.5827, 0.3377, 0.7449], ["O", 0.2674, 0.7927, 0.9111], ["O", 0.3208, 0.1532, 0.9607], ["O", 0.7702, 0.4496, 0.6927], ["O", 0.5299, 0.0218, 0.6452], ["O", 0.3791, 0.9403, 0.6877], ["Al", 0.1937, 0.3184, 0.7264], ["O", 0.109, 0.8108, 0.651], ["O", 0.2952, 0.3594, 0.8588], ["O", 0.8617, 0.2104, 0.6472], ["O", 0.8511, 0.6755, 0.7677], ["O", 0.8878, 0.9437, 0.7494], ["O", 0.7379, 0.7846, 0.8119], ["Al", 0.4646, 0.1059, 0.6681], ["O", 0.688, 0.8257, 0.9614], ["O", 0.6076, 0.3292, 0.8452], ["O", 0.4788, 0.7392, 0.7017], ["O", 0.3966, 0.8741, 0.7437], ["Al", 0.9847, 0.4046, 0.7728], ["O", 0.4968, 0.5325, 0.9623], ["Nb", 0.3782, 0.3842, 0.6764], ["O", 0.8831, 0.689, 0.7092], ["Al", 0.272, 0.4832, 0.7754], ["O", 0.017, 0.5184, 0.6496], ["O", 0.0075, 0.0244, 0.9627], ["O", 0.7695, 0.3952, 0.9025], ["Al", 0.1312, 0.8071, 0.9248], ["O", 0.5222, 0.799, 0.9161], ["O", 0.2369, 0.345, 0.6487], ["Al", 0.0521, 0.1846, 0.7834], ["Nb", 0.9077, 0.9462, 0.8384], ["O", 0.6845, 0.3638, 0.9593], ["O", 0.1057, 0.3714, 0.7523], ["O", 0.9517, 0.8226, 0.8553], ["Al", 0.722, 0.5834, 0.6872], ["O", 0.2952, 0.4672, 0.7018], ["O", 0.1443, 0.5605, 0.791], ["O", 0.6407, 0.6264, 0.912], ["O", 0.8885, 0.4493, 0.7458], ["Al", 0.7553, 0.3733, 0.8644], ["Al", 0.5126, 0.6525, 0.8984], ["Al", 0.9773, 0.8163, 0.6804], ["O", 0.8296, 0.9924, 0.91], ["Al", 0.4851, 0.1932, 0.8254], ["O", 0.3214, 0.7186, 0.6483], ["Al", 0.4501, 0.5963, 0.7264], ["Nb", 0.8446, 0.3666, 0.6673], ["O", 0.3298, 0.5187, 0.9097], ["Nb", 0.2535, 0.881, 0.72], ["O", 0.1951, 0.3343, 0.8004], ["O", 0.1842, 0.2315, 0.908], ["O", 0.7033, 0.9974, 0.6865], ["O", 0.1417, 0.8078, 0.9617], ["O", 0.7919, 0.2338, 0.8508]]}, "structure_after_r2scan": {"lattice_angstrom": [[9.567, 5.524, 0.0], [-9.567, 5.524, 0.0], [0.0, 0.0, 46.038]], "sites_fractional": [["Ga", 0.003, 0.5039, 0.6071], ["Ga", 0.1584, 0.8383, 0.6108], ["Ga", 0.9974, 0.009, 0.6083], ["Ga", 0.1765, 0.3369, 0.6112], ["Ga", 0.3351, 0.6753, 0.6095], ["Ga", 0.338, 0.1706, 0.6119], ["Ga", 0.504, 0.5008, 0.6104], ["Ga", 0.6607, 0.8312, 0.6072], ["Ga", 0.5031, 0.0037, 0.6064], ["Ga", 0.6664, 0.3346, 0.606], ["Ga", 0.8305, 0.6713, 0.6139], ["Ga", 0.8346, 0.1701, 0.6074], ["N", 0.1658, 0.6737, 0.5958], ["N", 0.3295, 0.0001, 0.5966], ["N", 0.1718, 0.1697, 0.596], ["N", 0.3386, 0.5082, 0.5967], ["N", 0.4975, 0.8354, 0.5935], ["N", 0.4992, 0.3332, 0.5946], ["N", 0.6687, 0.6671, 0.5959], ["N", 0.827, 0.0004, 0.5945], ["N", 0.6702, 0.17, 0.593], ["N", 0.8362, 0.5082, 0.5963], ["N", 0.9934, 0.8374, 0.5969], ["N", 0.0083, 0.3379, 0.5959], ["Ga", 0.1674, 0.6685, 0.5531], ["Ga", 0.3319, 0.0002, 0.5537], ["Ga", 0.1684, 0.1676, 0.5536], ["Ga", 0.3344, 0.5013, 0.5539], ["Ga", 0.4994, 0.8332, 0.5521], ["Ga", 0.4987, 0.3328, 0.5528], ["Ga", 0.6674, 0.6659, 0.5535], ["Ga", 0.8321, 0.9997, 0.5525], ["Ga", 0.6673, 0.1668, 0.5517], ["Ga", 0.8338, 0.5024, 0.5533], ["Ga", 0.9983, 0.8331, 0.5539], ["Ga", 0.0021, 0.334, 0.5531], ["N", 0.0, 0.5, 0.5391], ["N", 0.1667, 0.8333, 0.5391], ["N", 0.0, 0.0, 0.5391], ["N", 0.1667, 0.3333, 0.5391], ["N", 0.3333, 0.6667, 0.5391], ["N", 0.3333, 0.1667, 0.5391], ["N", 0.5, 0.5, 0.5391], ["N", 0.6667, 0.8333, 0.5391], ["N", 0.5, 0.0, 0.5391], ["N", 0.6667, 0.3333, 0.5391], ["N", 0.8333, 0.6667, 0.5391], ["N", 0.8333, 0.1667, 0.5391], ["Ga", 0.0, 0.5, 0.4966], ["Ga", 0.1667, 0.8333, 0.4966], ["Ga", 0.0, 0.0, 0.4966], ["Ga", 0.1667, 0.3333, 0.4966], ["Ga", 0.3333, 0.6667, 0.4966], ["Ga", 0.3333, 0.1667, 0.4966], ["Ga", 0.5, 0.5, 0.4966], ["Ga", 0.6667, 0.8333, 0.4966], ["Ga", 0.5, 0.0, 0.4966], ["Ga", 0.6667, 0.3333, 0.4966], ["Ga", 0.8333, 0.6667, 0.4966], ["Ga", 0.8333, 0.1667, 0.4966], ["N", 0.1667, 0.6667, 0.4827], ["N", 0.3333, 1.0, 0.4827], ["N", 0.1667, 0.1667, 0.4827], ["N", 0.3333, 0.5, 0.4827], ["N", 0.5, 0.8333, 0.4827], ["N", 0.5, 0.3333, 0.4827], ["N", 0.6667, 0.6667, 0.4827], ["N", 0.8333, 1.0, 0.4827], ["N", 0.6667, 0.1667, 0.4827], ["N", 0.8333, 0.5, 0.4827], ["N", 0.0, 0.8333, 0.4827], ["N", 1.0, 0.3333, 0.4827], ["Ga", 0.1667, 0.6667, 0.4402], ["Ga", 0.3333, 1.0, 0.4402], ["Ga", 0.1667, 0.1667, 0.4402], ["Ga", 0.3333, 0.5, 0.4402], ["Ga", 0.5, 0.8333, 0.4402], ["Ga", 0.5, 0.3333, 0.4402], ["Ga", 0.6667, 0.6667, 0.4402], ["Ga", 0.8333, 1.0, 0.4402], ["Ga", 0.6667, 0.1667, 0.4402], ["Ga", 0.8333, 0.5, 0.4402], ["Ga", 0.0, 0.8333, 0.4402], ["Ga", 1.0, 0.3333, 0.4402], ["N", 0.0, 0.5, 0.4263], ["N", 0.1667, 0.8333, 0.4263], ["N", 0.0, 0.0, 0.4263], ["N", 0.1667, 0.3333, 0.4263], ["N", 0.3333, 0.6667, 0.4263], ["N", 0.3333, 0.1667, 0.4263], ["N", 0.5, 0.5, 0.4263], ["N", 0.6667, 0.8333, 0.4263], ["N", 0.5, 0.0, 0.4263], ["N", 0.6667, 0.3333, 0.4263], ["N", 0.8333, 0.6667, 0.4263], ["N", 0.8333, 0.1667, 0.4263], ["Ga", 0.0, 0.5, 0.3838], ["Ga", 0.1667, 0.8333, 0.3838], ["Ga", 0.0, 0.0, 0.3838], ["Ga", 0.1667, 0.3333, 0.3838], ["Ga", 0.3333, 0.6667, 0.3838], ["Ga", 0.3333, 0.1667, 0.3838], ["Ga", 0.5, 0.5, 0.3838], ["Ga", 0.6667, 0.8333, 0.3838], ["Ga", 0.5, 0.0, 0.3838], ["Ga", 0.6667, 0.3333, 0.3838], ["Ga", 0.8333, 0.6667, 0.3838], ["Ga", 0.8333, 0.1667, 0.3838], ["N", 0.1667, 0.6667, 0.3699], ["N", 0.3333, 1.0, 0.3699], ["N", 0.1667, 0.1667, 0.3699], ["N", 0.3333, 0.5, 0.3699], ["N", 0.5, 0.8333, 0.3699], ["N", 0.5, 0.3333, 0.3699], ["N", 0.6667, 0.6667, 0.3699], ["N", 0.8333, 1.0, 0.3699], ["N", 0.6667, 0.1667, 0.3699], ["N", 0.8333, 0.5, 0.3699], ["N", 0.0, 0.8333, 0.3699], ["N", 1.0, 0.3333, 0.3699], ["H", 0.3333, 1.0, 0.3477], ["H", 0.1667, 0.1667, 0.3477], ["H", 0.3333, 0.5, 0.3477], ["H", 0.5, 0.8333, 0.3477], ["H", 0.6667, 0.6667, 0.3477], ["H", 0.6667, 0.1667, 0.3477], ["H", 0.8333, 0.5, 0.3477], ["H", 0.0, 0.8333, 0.3477], ["H", 1.0, 0.3333, 0.3477], ["Ga", 0.9995, 0.4984, 0.9982], ["Ga", 0.1644, 0.83, 0.9997], ["Ga", 0.9993, 0.9992, 0.0019], ["Ga", 0.1673, 0.3286, 0.0002], ["Ga", 0.3319, 0.6649, 0.0014], ["Ga", 0.3334, 0.1632, 0.0007], ["Ga", 0.4988, 0.4991, 0.0023], ["Ga", 0.6697, 0.8321, 0.0018], ["Ga", 0.4994, 0.9931, 0.9972], ["Ga", 0.6672, 0.3339, 0.999], ["Ga", 0.8357, 0.664, 0.0008], ["Ga", 0.8306, 0.1629, 0.0003], ["N", 0.1642, 0.6621, 0.0139], ["N", 0.3357, 0.996, 0.0131], ["N", 0.1681, 0.1647, 0.0151], ["N", 0.3317, 0.4983, 0.015], ["N", 0.5011, 0.8307, 0.014], ["N", 0.5002, 0.3319, 0.0135], ["N", 0.6689, 0.6646, 0.0148], ["N", 0.8335, 0.9997, 0.0151], ["N", 0.6623, 0.1638, 0.0125], ["N", 0.835, 0.4978, 0.0141], ["N", 0.9985, 0.8316, 0.0143], ["N", 0.999, 0.3309, 0.0124], ["Ga", 0.1657, 0.6657, 0.0561], ["Ga", 0.3341, 0.9991, 0.0557], ["Ga", 0.1672, 0.1669, 0.0568], ["Ga", 0.3328, 0.4999, 0.0568], ["Ga", 0.5, 0.8335, 0.0563], ["Ga", 0.5003, 0.3329, 0.0562], ["Ga", 0.6675, 0.6667, 0.0568], ["Ga", 0.8336, 0.0003, 0.0569], ["Ga", 0.6652, 0.1659, 0.0555], ["Ga", 0.8339, 0.4997, 0.0562], ["Ga", 0.9998, 0.833, 0.0565], ["Ga", 0.0, 0.3335, 0.0556], ["N", 0.0, 0.5, 0.0703], ["N", 0.1667, 0.8333, 0.0703], ["N", 0.0, 0.0, 0.0703], ["N", 0.1667, 0.3333, 0.0703], ["N", 0.3333, 0.6667, 0.0703], ["N", 0.3333, 0.1667, 0.0703], ["N", 0.5, 0.5, 0.0703], ["N", 0.6667, 0.8333, 0.0703], ["N", 0.5, 0.0, 0.0703], ["N", 0.6667, 0.3333, 0.0703], ["N", 0.8333, 0.6667, 0.0703], ["N", 0.8333, 0.1667, 0.0703], ["Ga", 0.0, 0.5, 0.1128], ["Ga", 0.1667, 0.8333, 0.1128], ["Ga", 0.0, 0.0, 0.1128], ["Ga", 0.1667, 0.3333, 0.1128], ["Ga", 0.3333, 0.6667, 0.1128], ["Ga", 0.3333, 0.1667, 0.1128], ["Ga", 0.5, 0.5, 0.1128], ["Ga", 0.6667, 0.8333, 0.1128], ["Ga", 0.5, 0.0, 0.1128], ["Ga", 0.6667, 0.3333, 0.1128], ["Ga", 0.8333, 0.6667, 0.1128], ["Ga", 0.8333, 0.1667, 0.1128], ["N", 0.1667, 0.6667, 0.1267], ["N", 0.3333, 1.0, 0.1267], ["N", 0.1667, 0.1667, 0.1267], ["N", 0.3333, 0.5, 0.1267], ["N", 0.5, 0.8333, 0.1267], ["N", 0.5, 0.3333, 0.1267], ["N", 0.6667, 0.6667, 0.1267], ["N", 0.8333, 1.0, 0.1267], ["N", 0.6667, 0.1667, 0.1267], ["N", 0.8333, 0.5, 0.1267], ["N", 0.0, 0.8333, 0.1267], ["N", 1.0, 0.3333, 0.1267], ["Ga", 0.1667, 0.6667, 0.1692], ["Ga", 0.3333, 1.0, 0.1692], ["Ga", 0.1667, 0.1667, 0.1692], ["Ga", 0.3333, 0.5, 0.1692], ["Ga", 0.5, 0.8333, 0.1692], ["Ga", 0.5, 0.3333, 0.1692], ["Ga", 0.6667, 0.6667, 0.1692], ["Ga", 0.8333, 1.0, 0.1692], ["Ga", 0.6667, 0.1667, 0.1692], ["Ga", 0.8333, 0.5, 0.1692], ["Ga", 0.0, 0.8333, 0.1692], ["Ga", 1.0, 0.3333, 0.1692], ["N", 0.0, 0.5, 0.1831], ["N", 0.1667, 0.8333, 0.1831], ["N", 0.0, 0.0, 0.1831], ["N", 0.1667, 0.3333, 0.1831], ["N", 0.3333, 0.6667, 0.1831], ["N", 0.3333, 0.1667, 0.1831], ["N", 0.5, 0.5, 0.1831], ["N", 0.6667, 0.8333, 0.1831], ["N", 0.5, 0.0, 0.1831], ["N", 0.6667, 0.3333, 0.1831], ["N", 0.8333, 0.6667, 0.1831], ["N", 0.8333, 0.1667, 0.1831], ["Ga", 0.0, 0.5, 0.2257], ["Ga", 0.1667, 0.8333, 0.2257], ["Ga", 0.0, 0.0, 0.2257], ["Ga", 0.1667, 0.3333, 0.2257], ["Ga", 0.3333, 0.6667, 0.2257], ["Ga", 0.3333, 0.1667, 0.2257], ["Ga", 0.5, 0.5, 0.2257], ["Ga", 0.6667, 0.8333, 0.2257], ["Ga", 0.5, 0.0, 0.2257], ["Ga", 0.6667, 0.3333, 0.2257], ["Ga", 0.8333, 0.6667, 0.2257], ["Ga", 0.8333, 0.1667, 0.2257], ["N", 0.1667, 0.6667, 0.2396], ["N", 0.3333, 1.0, 0.2396], ["N", 0.1667, 0.1667, 0.2396], ["N", 0.3333, 0.5, 0.2396], ["N", 0.5, 0.8333, 0.2396], ["N", 0.5, 0.3333, 0.2396], ["N", 0.6667, 0.6667, 0.2396], ["N", 0.8333, 1.0, 0.2396], ["N", 0.6667, 0.1667, 0.2396], ["N", 0.8333, 0.5, 0.2396], ["N", 0.0, 0.8333, 0.2396], ["N", 1.0, 0.3333, 0.2396], ["H", 0.3333, 1.0, 0.2617], ["H", 0.1667, 0.1667, 0.2617], ["H", 0.3333, 0.5, 0.2617], ["H", 0.5, 0.8333, 0.2617], ["H", 0.6667, 0.6667, 0.2617], ["H", 0.6667, 0.1667, 0.2617], ["H", 0.8333, 0.5, 0.2617], ["H", 0.0, 0.8333, 0.2617], ["H", 1.0, 0.3333, 0.2617], ["O", 0.9927, 0.0959, 0.8599], ["O", 0.5744, 0.189, 0.697], ["O", 0.4005, 0.5758, 0.8093], ["O", 0.3391, 0.8512, 0.7948], ["O", 0.1233, 0.7328, 0.7514], ["Al", 0.2571, 0.7091, 0.7688], ["O", 0.3564, 0.0295, 0.8395], ["O", 0.7364, 0.9373, 0.85], ["O", 0.9986, 0.0155, 0.8038], ["Nb", 0.8336, 0.1074, 0.8793], ["Nb", 0.1833, 0.3642, 0.8865], ["Nb", 0.7001, 0.2788, 0.7264], ["O", 0.5316, 0.6461, 0.861], ["O", 0.4475, 0.8237, 0.8415], ["Al", 0.6692, 0.6652, 0.9481], ["O", 0.9854, 0.2836, 0.8932], ["Nb", 0.5504, 0.7486, 0.829], ["Al", 0.941, 0.6258, 0.7405], ["Al", 0.0247, 0.015, 0.7245], ["O", 0.1477, 0.696, 0.6999], ["O", 0.9027, 0.9207, 0.6914], ["Nb", 0.6925, 0.9831, 0.9352], ["O", 0.9805, 0.6689, 0.9071], ["O", 0.2031, 0.3393, 0.9612], ["O", 0.3729, 0.1765, 0.6518], ["O", 0.1141, 0.9285, 0.709], ["O", 0.8565, 0.2658, 0.6998], ["Al", 0.3096, 0.8606, 0.8336], ["O", 0.4139, 0.2287, 0.7943], ["Nb", 0.7681, 0.7731, 0.7696], ["O", 0.5531, 0.5264, 0.7012], ["O", 0.6902, 0.3141, 0.6446], ["O", 0.6053, 0.7963, 0.6454], ["O", 0.3414, 0.623, 0.7529], ["O", 0.604, 0.1322, 0.8036], ["Al", 0.1603, 0.6837, 0.6632], ["O", 0.6585, 0.1176, 0.7477], ["O", 0.3602, 0.4056, 0.752], ["O", 0.1454, 0.1488, 0.7521], ["O", 0.5044, 0.9461, 0.9577], ["O", 0.3339, 0.0549, 0.7446], ["O", 0.3237, 0.2472, 0.7078], ["Al", 0.2705, 0.4315, 0.8297], ["O", 0.9034, 0.2032, 0.7871], ["Nb", 0.8936, 0.0836, 0.6778], ["Al", 0.3345, 0.4987, 0.949], ["Al", 0.7919, 0.2298, 0.8121], ["O", 0.0417, 0.1733, 0.7059], ["O", 0.6084, 0.676, 0.7496], ["O", 0.6812, 0.0887, 0.9029], ["O", 0.9778, 0.0534, 0.6455], ["O", 0.1444, 0.9609, 0.9142], ["Nb", 0.8309, 0.4921, 0.9362], ["O", 0.5307, 0.4747, 0.6487], ["O", 0.1485, 0.4624, 0.8487], ["O", 0.8087, 0.6428, 0.9601], ["Nb", 0.5203, 0.8521, 0.6726], ["Nb", 0.1661, 0.0993, 0.9384], ["O", 0.6049, 0.8799, 0.7872], ["O", 0.142, 0.7173, 0.8426], ["O", 0.8271, 0.681, 0.6555], ["O", 0.9017, 0.4104, 0.8054], ["Al", 0.0491, 0.531, 0.8293], ["O", 0.9135, 0.5162, 0.8548], ["O", 0.7956, 0.1212, 0.9614], ["O", 0.9718, 0.4906, 0.9576], ["Al", 0.3858, 0.7956, 0.936], ["Nb", 0.3848, 0.2361, 0.7557], ["Al", 0.9987, 0.6871, 0.8683], ["Nb", 0.5258, 0.9768, 0.7748], ["O", 0.3272, 0.6487, 0.9607], ["O", 0.5817, 0.3298, 0.7456], ["O", 0.2703, 0.7875, 0.911], ["O", 0.3227, 0.1517, 0.9608], ["O", 0.7686, 0.4407, 0.6931], ["O", 0.5268, 0.0166, 0.6456], ["O", 0.3771, 0.9334, 0.6881], ["Al", 0.1936, 0.3093, 0.7263], ["O", 0.1091, 0.8074, 0.6515], ["O", 0.2974, 0.351, 0.8591], ["O", 0.8604, 0.2039, 0.6473], ["O", 0.8563, 0.6709, 0.7674], ["O", 0.8845, 0.9372, 0.7495], ["O", 0.7367, 0.7723, 0.8117], ["Al", 0.4618, 0.0999, 0.6684], ["O", 0.6932, 0.8268, 0.9617], ["O", 0.6099, 0.3175, 0.8456], ["O", 0.4804, 0.7319, 0.7016], ["O", 0.3959, 0.8665, 0.7436], ["Al", 0.9852, 0.3966, 0.7724], ["O", 0.501, 0.5343, 0.9625], ["Nb", 0.3777, 0.3762, 0.6763], ["O", 0.8809, 0.6805, 0.709], ["Al", 0.2692, 0.4735, 0.7751], ["O", 0.0164, 0.5151, 0.6498], ["O", 0.0131, 0.0228, 0.9624], ["O", 0.7723, 0.388, 0.9028], ["Al", 0.1338, 0.8011, 0.9248], ["O", 0.5272, 0.7971, 0.9163], ["O", 0.236, 0.3419, 0.6491], ["Al", 0.0496, 0.1719, 0.7832], ["Nb", 0.9077, 0.9314, 0.8379], ["O", 0.6856, 0.3622, 0.9595], ["O", 0.1061, 0.3649, 0.752], ["O", 0.9499, 0.8071, 0.8551], ["Al", 0.72, 0.5743, 0.6866], ["O", 0.2959, 0.4595, 0.7021], ["O", 0.1465, 0.5521, 0.7909], ["O", 0.6467, 0.6263, 0.9123], ["O", 0.8882, 0.4423, 0.7459], ["Al", 0.7584, 0.3619, 0.8647], ["Al", 0.518, 0.6511, 0.8984], ["Al", 0.9744, 0.809, 0.6804], ["O", 0.8339, 0.9867, 0.9105], ["Al", 0.4862, 0.1827, 0.8256], ["O", 0.3211, 0.7143, 0.6487], ["Al", 0.4515, 0.5884, 0.7263], ["Nb", 0.8452, 0.3596, 0.6671], ["O", 0.3364, 0.5181, 0.9098], ["Nb", 0.2508, 0.874, 0.7203], ["O", 0.1919, 0.3229, 0.8002], ["O", 0.187, 0.2304, 0.909], ["O", 0.7008, 0.9927, 0.687], ["O", 0.1474, 0.8103, 0.9617], ["O", 0.7947, 0.223, 0.8505]]}, "definitions": "The barrier for holes is the channel's valence edge less the insulator's, and that for electrons is the insulator's conduction edge less the channel's. By our own rule, the glass's valence edge passes over one filled level for every 20 anions, which in oxides usually puts it 0.2 to 0.7 eV under the highest, and with nitrogen can put it further. Its conduction edge passes over up to as many empty levels that are spread over fewer than ten atoms.", "run_times": ["r²SCAN and HSE06 on the channel's crystal (4 atoms): 11 s on 16 vCPUs (Intel Xeon).", "melt, quench and vibrations of the glass with PET-MAD, 6 runs (110 atoms): 2,192 to 2,591 s each on 4 vCPUs (AMD EPYC).", "r²SCAN relaxation of the glass in the DFT code, 6 runs (110 atoms): 240 to 604 s each on 16 vCPUs (AMD EPYC, Intel Xeon).", "levels of the glass in the DFT code, once with HSE06 and twice with dielectric-dependent PBE0, 6 runs (110 atoms): 267 to 481 s each on 16 vCPUs (AMD EPYC, Intel Xeon).", "melt and quench of the insulator on the channel with PET-MAD, 10 runs (293 atoms): 751 to 2,015 s each on 16 vCPUs (AMD EPYC, Intel Xeon).", "r²SCAN relaxation of the stack in the DFT code, 10 runs (383 atoms): 513 to 1,626 s each on 16 vCPUs (Intel Xeon)."]}